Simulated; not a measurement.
{"formula": "YCrO4F", "space_group": "C2/m", "property": "refractive index and optical absorption", "method": {"name": "r²SCAN by independent particles, moved to HSE06's gap, without excitons, local fields, phonons or spin–orbit coupling", "program": "dft", "known_error": "In our tests on 54 crystals with direct gaps over 1.2 eV, it missed the refractive index measured below the gap by 3% on average, while Abbe numbers were about a quarter too high, and absorption near the edge was often only half the measured."}, "notes": ["The chromate ion also absorbs light below this gap, by an excitation within the ion, so the gap is no edge of absorption. The onsets and the Abbe number are then too high, and the index too low.", "The onsets share the error of HSE06's gap. We have no test on chromates, and in our tests on 35 oxides of other early transition metals with wide gaps, HSE06 lay 1.0 eV above the measured edge of absorption on average.", "Coordinates of k are in the reciprocal axes of the conventional cell.", "The remaining notes are on the crystal's structure and ground state.", "In a chromate or an alkali metal's vanadate, the gap in r²SCAN can be too wide, as four were by 15 to 23% in our tests."], "structure": {"cell": {"a": 9.204, "b": 7.156, "c": 6.625, "beta": 106.63}, "sites": [["Y", "4i", 0.2046, 0, 0.1053], ["Cr", "4i", 0.3499, 0, 0.7225], ["O", "4i", 0.2594, 0, 0.476], ["O", "4i", 0.4697, 0, 0.2462], ["O", "8j", 0.1983, 0.3185, 0.153], ["F", "4i", 0.0143, 0, 0.8197]], "relaxed_in": "r²SCAN", "starting_structure": "a calculated one from the Alexandria database"}, "values": {"refractive_index_at_long_wavelengths": 1.95, "electronic_permittivity": 3.81, "refractive_index_at_589_nm": 2.02, "refractive_index_at_589_nm_by_polarisation": {"along b": 1.94, "along a": 2.05, "perpendicular to the ab plane": 2.08}, "birefringence_at_long_wavelengths": 0.118, "birefringence_at_589_nm": 0.134, "abbe_number": 18, "onset_of_direct_absorption_at_1_per_μm_eV": 4.01, "onset_above_band_gap_eV": 0.22, "onset_of_direct_absorption_at_10_per_μm_eV": 4.13, "direct_absorption_at_589_nm_per_μm": 0, "efficiency_of_an_ideal_solar_cell_0.5_μm_thick_by_direct_absorption_percent": 0.0}, "ground_state": {"method": "r²SCAN", "program": "dft", "energy_above_hull_meV_per_atom": 4, "magnetic_order": "none"}, "notes_on_the_results": {"notes": ["Every transition is moved up by 1.14 eV, which makes the least direct gap 3.97 eV, as in HSE06. The band gap in HSE06 is 3.78 eV, and without phonons nothing is absorbed between the two.", "The transition across r²SCAN's least direct gap, at a point near k = (0, 0, 0.3), is weak: its Kane energy 2|p|²/m is 0.07 eV, as a mean over polarisations. No transition at that point up to 3.0 eV higher has a mean Kane energy of 1 eV.", "Some polarisation reaches 1 per μm at 3.97 eV, and at 4.11 eV all of them do, a spread of 0.14 eV. The first polarisation lies along b and the last at 35° from c, 90° apart.", "Up to 11 eV, the mean ε₂, smoothed, has peaks of 4.7 at 4.8 eV, 4.2 at 6.3 eV, 4.1 at 8.4 eV and 3.0 at 10.4 eV."]}, "run_times": {"this_property": ["HSE06 single point with band energies (14 atoms, 48 k-points, bands at 5 k-points): 24 s on 16 vCPUs (AMD EPYC).", "r²SCAN single point with independent-particle optics, 2 runs (14 atoms, 84 k-points): 20 s (1 k-point for the optics, 43 empty bands) and 6.7 min (65 empty bands) on 4 vCPUs (AMD EPYC).", "Together these used 35 vCPU-minutes."]}}